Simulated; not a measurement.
{"step": "C2* → 2 C*", "face": "Ru(10-11)", "about": "Part of a network of reactions for the thermal atomic layer deposition of Ru on itself. The slab was cut from the crystal at rev-vdW-DF2's lattice (a = 2.711, c = 4.276 Å), and is 6.5 Å thick, with its lowest 50% of atoms held. In rev-vdW-DF2 its surface energy is 10% above that of the lowest face that was tried, (0001). In rev-vdW-DF2's tests of this slab with Cl, CO and an adatom, a finer k-mesh than the energies' moved an energy of adsorption by up to 0.02 eV (1.0%), a wider cell (where the site was the same) by 0.008 eV (0.4%), and more held layers by 0.09 eV (4.8%), where the percentages are of those energies' mean size.", "method": "Plane-wave PAW DFT in our DFT code. rev-vdW-DF2 made the structures and vibrations, from starts that learned potentials proposed, and r²SCAN+rVV10, optB88-vdW and RPBE are single points on those structures. optB88-vdW is close kin to rev-vdW-DF2, so their agreement shows little, and RPBE has no dispersion, so it binds large fragments too weakly. A star marks what is adsorbed. Each fragment is alone in its cell on a clean face, where a film that grows is crowded and rough. Energies are electronic, with no zero-point energy unless they say so. The slab is Ru56, with its lowest 28 atoms held, in a cell of 0.93 nm² by 20 Å, with a dipole correction. Its k-mesh is 2×2 shifted for structures and 3×3 for energies, which are extrapolated from a Gaussian smearing of 0.2 eV. Each energy had a search for lower electronic states. rev-vdW-DF2's also tested for a magnet, and the other methods have spin only where it found one. Wavenumbers are with the slab held still, so by the reduced mass the stretch of a bond to one of its atoms is too low, by up to about half where that atom is much the lighter. Reactants and products are each at their lowest found, and apart, from runs that aren't among those timed here. Atoms count as bonded within 1.22 times the sum of their covalent radii plus 0.1 Å, and hollows of different stacking aren't told apart.", "search": "The learned potential PET-MAD began 18 scans and 40 guesses with the bonds half made, and refined the lowest, which it also tried at 24 other places. Another learned potential climbed from 32 copies of the lowest tops. DFT tried 1 of the lowest paths, and a lower one may exist. Moves between sites and conformers are taken to be faster than the step. One calculator jumped between all these structures, which is the likely cause of any warning on its trajectory's energy.", "known_errors": ["Against 15 barriers of small molecules on Ru, Rh, Ir and NiAl, derived from measurements (three are those of functionals that match molecular beams, one of them RPBE), the mean absolute error was 0.41 eV (46% of the mean size) in rev-vdW-DF2, 0.50 (55%) in r²SCAN+rVV10, 0.35 (39%) in optB88-vdW and 0.16 (18%) in RPBE. On average rev-vdW-DF2 put the 7 from the gas 0.56 eV (77%) too low, the 5 splittings on the surface 0.29 eV (31%) too low and the 3 recombinations 0.28 eV (22%) too high. In rev-vdW-DF2, 29 differences between them of over 0.2 eV (0.87 on average) were 58% off, and 86% had the right sign. So rev-vdW-DF2 missed our pass mark (0.2 eV and 25%, with differences under 50% off and 85% right in sign). RPBE met it. Trends between faces are barely tested. No measured case had a halogen, a precursor or a large ligand, or was on Mo or a silicide.", "No measured case had B, Si, P, a bare cluster or a C–C scission, and the error in an energy of formation grows with each atom.", "A random 162 steps were searched again on PET-MAD alone, about three times as hard and from another seed. In rev-vdW-DF2 its top was over 0.1 eV lower (about 14% of a typical barrier) in 24, and that much higher in 11. Only 10 of the lower ones were converged saddles that lead to the products, and those were at most 0.5 eV lower.", "As a test of the program alone, VASP made r²SCAN+rVV10 single points on the same structures for 1099 steps of smaller fragments without spin. Its barriers differed from our DFT code's by a mean 0.004 eV (0.6% of their mean size), and by at most 0.03."], "outcome": "The top is a saddle that was converged on DFT's forces, with a negative curvature along its mode. DFT relaxations from its two sides gave the structures before and after it. Those could stop at 0.05 eV/Å, so either may be a shelf and no true minimum.", "top_above_the_reactants_eV": {"rev-vdW-DF2": 0.57, "r²SCAN+rVV10": 0.56, "optB88-vdW": 0.65, "RPBE": 0.63, "range": "0.09 eV, 15% of their mean size (0.09 eV without RPBE)"}, "reaction_energy_eV": {"rev-vdW-DF2": -1.58, "r²SCAN+rVV10": -1.73, "optB88-vdW": -1.46, "RPBE": -1.48, "range": "0.27 eV, 17% of their mean size (0.27 eV without RPBE)", "signs": "agree"}, "rates": {"about": "By transition-state theory, at kT/h over the highest in free energy of the top and the two sides, with no tunnelling, diffusion or count of equivalent paths. Where two fragments meet, a constant is per site, and is to be multiplied by both coverages. The adsorbate's atoms vibrate harmonically on a rigid slab, with imaginary modes and those under 50 cm⁻¹ raised to that, which understates the entropy of what is loosely bound.", "°C": [200, 300, 400], "forward": {"rev-vdW-DF2_zero_point_change_to_the_top_eV": -0.04, "rev-vdW-DF2_prefactor_over_the_top_at_300_°C_per_s": "6.6e+12", "log10_rate_constant_per_s": {"rev-vdW-DF2": [7.1, 8.2, 8.9], "r²SCAN+rVV10": [7.3, 8.3, 9.0], "optB88-vdW": [6.3, 7.5, 8.3], "RPBE": [6.5, 7.7, 8.5], "range": [1.0, 0.8, 0.7], "range_without_RPBE": [1.0, 0.8, 0.7]}}, "backward": {"rev-vdW-DF2_zero_point_change_to_the_top_eV": -0.03, "rev-vdW-DF2_prefactor_over_the_top_at_300_°C_per_s": "8.2e+12", "log10_rate_constant_per_s": {"rev-vdW-DF2": [-9.7, -5.7, -2.9], "r²SCAN+rVV10": [-11.1, -6.9, -3.9], "optB88-vdW": [-9.3, -5.4, -2.7], "RPBE": [-9.3, -5.4, -2.6], "range": [1.8, 1.5, 1.3], "range_without_RPBE": [1.8, 1.5, 1.2]}}}, "in_rev-vdW-DF2": {"apart": {"C2*": "C to 4 Ru; C to 3 Ru", "C*": "C to 5 Ru"}, "along_the_path": {"before": {"eV_against_the_top_on_the_structures_mesh": -0.56, "parting_C1–C2_Å": 1.41, "bonded": "C to 4 Ru; C to 3 Ru"}, "top": {"eV_against_the_top_on_the_structures_mesh": 0.0, "parting_C1–C2_Å": 1.9, "bonded": "C to 5 Ru; C to 3 Ru"}, "after": {"eV_against_the_top_on_the_structures_mesh": -0.31, "parting_C1–C2_Å": 2.5, "bonded": "C to 5 Ru; C to 3 Ru"}}, "at_the_top": {"bonds_to_the_slab_Å": {"C1–Ru(s)": [2.04, 2.05, 2.06, 2.06, 2.35], "C2–Ru(s)": [1.94, 1.98, 1.98]}, "own_bonds_Å": {"C1–C2": 1.9}, "bader_charge_e": -1.17, "bader_charges_e": {"C1": -0.66, "C2": -0.51}, "work_function_eV": {"clean": 5.2, "with_it": 5.32}, "d_band_centre_of_the_bonded_atoms_when_clean_eV": -1.45, "largest_move_of_a_slab_atom_Å": 0.18, "wavenumbers_cm-1": "277i 348 417 446 548 556", "structure_Å": "C1 0.00 0.00 0.40; C2 1.82 0.00 0.96; Ru(s) -0.27 0.00 -1.94; Ru(s) 1.27 1.52 -0.19; Ru(s) 1.28 -1.51 -0.19; Ru(s) -1.45 1.41 0.04; Ru(s) -1.45 -1.40 0.05; Ru(s) 3.53 0.01 0.06"}}, "run_times": ["a search for a fragment's poses with the learned potential PET-MAD (58 atoms): 70 s on 16 vCPUs (Intel Xeon).", "a search for a step's saddles with the learned potential PET-MAD (58 atoms): 198 s on 16 vCPUs (AMD EPYC).", "rev-vdW-DF2 search for a saddle and its ends in our DFT code, with the learned potential PET-MAD choosing the steps (58 atoms): 175 s on 16 vCPUs (AMD EPYC).", "rev-vdW-DF2 relaxation of a slab in our DFT code (56 atoms): 27 s on 16 vCPUs (AMD EPYC).", "rev-vdW-DF2 single point on a slab in our DFT code, with a search for lower electronic states, 3 runs (56 to 58 atoms): 19 to 248 s each on 16 vCPUs (AMD EPYC, Intel Xeon).", "r²SCAN+rVV10 single point on a slab in our DFT code, with a search for lower electronic states, 2 runs (56 to 58 atoms): 122 to 141 s each on 16 vCPUs (AMD EPYC, Intel Xeon).", "optB88-vdW single point on a slab in our DFT code, with a search for lower electronic states, 2 runs (56 to 58 atoms): 26 to 60 s each on 16 vCPUs (AMD EPYC, Intel Xeon).", "RPBE single point on a slab in our DFT code, with a search for lower electronic states, 2 runs (56 to 58 atoms): 19 to 60 s each on 16 vCPUs (AMD EPYC, Intel Xeon).", "searches for saddles and their ends with a learned potential, and not DFT (58 atoms): 28 s on one shared H100.", "rev-vdW-DF2 force constants of an adsorbate by finite differences in our DFT code (58 atoms): 121 s on 16 vCPUs (AMD EPYC)."]}